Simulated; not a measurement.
{"formula": "Tb3CuSnS7", "space_group": "P6_3", "property": "point defect", "of": {"defect": "Ni on Sn's site"}, "method": {"name": "DD-RSH-CAM supercell at one k-point, with the atoms held where r²SCAN left them after a search in PBEsol, and corrected for its size", "program": "VASP 6.6.1, with our DFT code for the band gap and the permittivities, and pydefect 0.10.1 for the correction", "known_error": "Only four levels of V to Ni in semiconductors were checked, which were 0.5 eV from measured ones on average and up to 1.2."}, "notes": ["Charges from +2 to −4 were calculated, in a supercell of 48 atoms whose images lie 9.8 Å apart. There, at one mean-value k-point, away from Γ, VASP relaxed 38 defect structures with PBEsol, and then, with r²SCAN, the best at each charge that the defect held. A relaxation stops, often at its first step in the second functional, once it is predicted to gain under 4 meV more in the first or 8 meV in the second, and that gain is counted. One that runs out of steps may have up to 50 meV left. The size correction (after Kumagai and Oba) uses a static permittivity of 14.5 to 15.6 by axis.", "Only the nearest neighbours are listed, so longer bonds may be left out.", "The remaining notes are on the crystal's structure and ground state.", "Tb is calculated as trivalent, with its 4f electrons held in the core, so their moment and levels are left out. Its PAW file is pslibrary's, regenerated with an added f projector that was set by agreement with VASP.", "r²SCAN puts Cu's and Ag's filled d levels too high, so such a compound's gap is typically 0.6 to 1.1 eV too narrow, and can close.", "The ground state's values with spin–orbit coupling are our DFT code's without it, plus the changes that VASP finds in r²SCAN, since our DFT code can't add it with our PAW files that hold 4f electrons in the core."], "caution": "Some of these results are doubtful; see the notes after them.", "values": {"host_band_gap_eV": 2.96, "stable_charges": null, "transition_levels": [{"charges": "+2/-2", "above_valence_band_eV": null, "below_conduction_band_eV": null}, {"charges": "-2/-4", "above_valence_band_eV": 2.71, "below_conduction_band_eV": 0.25}]}, "structure": {"cell": {"a": 9.756, "c": 6.251}, "sites": [["Tb", "6c", 0.1522, 0.3601, 0], ["Cu", "2a", 0, 0, 0.1122], ["Sn", "2b", "1/3", "2/3", 0.4342], ["S", "2b", "1/3", "2/3", 0.815], ["S", "6c", 0.0829, 0.5615, 0.2555], ["S", "6c", 0.1152, 0.2604, 0.5802]], "relaxed_in": "r²SCAN", "starting_structure": "a calculated one from the Materials Project"}, "ground_state": {"method": "r²SCAN", "program": "our DFT code", "energy_above_hull_meV_per_atom": 1, "magnetic_order_without_4f_moments": "none"}, "notes_on_the_results": {"notes": ["VASP then ran DD-RSH-CAM on seven of the defect's structures and on the perfect cell, with the atoms held. Those are the states that were stable in r²SCAN or might become so, with any other spin that lay lowest in PBEsol but that neither of the two could hold, and the hybrid hasn't tested any other charge. The valence-band top is the perfect cell's highest level, moved by r²SCAN's step from its k-point to the true top, and the gap of 3.0 eV is DD-RSH-CAM's by our DFT code. These values leave out spin–orbit coupling, which hardly changes the ground state's gap. The 4f electrons of Tb are held in the core, so any band edge, level or trapping that they would bring is left out. DD-RSH-CAM's share of exact exchange falls from 100% at short range to 14% at long range, which is the inverse of the crystal's electronic permittivity, and is half way between at 0.4 Å. In our tests DD-RSH-CAM gives Cu₂O its measured gap, but makes those of CuCl, CuBr and CuI 0.5 to 0.8 eV too wide.", "As the Fermi level rises through the gap, the defect's charge seems to go from +2 to −2, then −4. (+2/−2) isn't settled: at a charge of +1, a further electron may well be held like the one before it, but this method can't show by how much. The charge of +2 may not be stable at all, since the state at a charge of 0 may lie lower. The charge of −2 may not be stable at all, since the state at a charge of +1 may lie lower. (−2/−4) lies 2.71 eV above the valence-band top and 0.25 eV below the conduction-band bottom. It takes more than one electron at once, but there the charge −3 lies 0.08 eV higher, so near that a negative U isn't shown.", "Counting from the valence-band top, the study from r²SCAN's energies, in HSE06's gap of 2.6 eV, has (0/−1) at 0.34 eV; (−1/−2) at 1.19 eV; (−2/−4) at 2.38 eV. That puts (0/−1) 2.22 eV, (−1/−2) 1.37 eV and (−2/−4) 0.18 eV below HSE06's conduction-band bottom.", "At a charge of −2, with two unpaired electrons and 95% of the atoms' spin on one Ni, it has 4 S at 2.27 to 2.31 Å, where Sn had 4 S at 2.40 Å. At a charge of −4, with two unpaired electrons and 93% of the atoms' spin on one Ni, it has 4 S at 2.28 to 2.39 Å, where Sn had 4 S at 2.40 Å. At a charge of +2, with two unpaired electrons and 79% of the atoms' spin on one Ni and two Cu, it has 4 S at 2.12 to 2.16 Å, where Sn had 4 S at 2.40 Å.", "At a charge of +2, DD-RSH-CAM leaves a force of 2.2 eV/Å, net of any in the perfect cell, on an atom, so that state might gain up to some tenths of an eV by relaxing.", "Where Ni has a partly filled d or f shell, its levels are less sure, since its structures and spins come from semilocal functionals, and a hybrid too can misplace such a shell. That near the conduction-band bottom, and at so high a charge, (−2/−4) may not lie in the gap at all, given the error of the correction for the cell's size.", "These further numbers aren't settled. By DD-RSH-CAM's own states, at +2, 0, −1, −2, −3 and −4, (0/−1) lies 1.09 eV inside the valence band, and (+2/−2) lies 0.61 eV above the valence-band top.", "In the study in r²SCAN, the last electron at a charge of −4 is bound hardly more deeply, if at all, than one that traps itself in the perfect crystal, which gains perhaps 0.28 eV with its self-interaction avoided. So it may belong or pass to the host, and that charge may not be stable."]}, "run_times": {"this_property": ["Our DFT code, r²SCAN DFPT permittivity and Born charges with their ground state (24 atoms, 45 k-points, 288-point k-mesh for the field's response in a reduced basis): 8.8 min on 16 vCPUs (AMD EPYC).", "Our DFT code, RPA@r²SCAN dielectric matrix at one q-point with its ground state (24 atoms, 2 k-points, 2,149 empty bands, 100 eV screening cutoff): 1.7 min on 16 vCPUs (AMD EPYC).", "Our DFT code, DD-RSH-CAM single point (24 atoms, 36 k-points): 3.9 min on 16 vCPUs (AMD EPYC).", "Our DFT code, DD-RSH-CAM's screened stand-in single point with band energies (24 atoms, 36 k-points, bands at 1 k-point): 5.5 min on 16 vCPUs (AMD EPYC).", "Our DFT code, r²SCAN single point (24 atoms, 36 k-points): 23 s on 4 vCPUs (AMD EPYC).", "Our DFT code, HSE06 single point with band energies (24 atoms, 36 k-points, bands at 1 k-point): 4.8 min on 16 vCPUs (AMD EPYC).", "Our DFT code, r²SCAN single point with band energies (24 atoms, 45 k-points, bands at 4 k-points): 35 s on 4 vCPUs (AMD EPYC).", "Our DFT code, r²SCAN DFPT Γ-point phonons, permittivity and Born charges with their ground state (24 atoms, 45 k-points, 288-point k-mesh for the field's response in a reduced basis): 32 min on 16 vCPUs (AMD EPYC).", "pydefect, finite-size charge corrections, 49 runs: 2 to 3 s each on 4 vCPUs, summing to 1.7 min.", "Its runs, timed or not, include those on the perfect crystal, and the semilocal search for the defect's structures."]}}